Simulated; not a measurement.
{"property": "binding energies and charge levels of a defect pair", "host": "rutile SnO₂", "formula": "SnO2", "space_group": "P4_2/mnm", "defect": "Ta on a site of Sn next to a vacancy of Sn", "symbol": "Ta_Sn–v_Sn", "method": "The defects' values and the gaps are calculated by DFT, and not measured. The main ones are the hybrid HSE06's, with PBE0's and r²SCAN's beside them where those were obtained. The program is the DFT code (and for some runs version 0.2.0), a plane-wave PAW code, at 420 eV, with one mean-value k-point in each supercell. In every functional the cell is held at r²SCAN's lattice, and the host's sites and the distances between them are r²SCAN's. At each charge r²SCAN relaxed many starts in the small cell (sites, bonds made or broken, spins and random moves), and the best of those in the main cell. HSE06 then relaxed the best few at the charges that might be stable, with further starts where a carrier might settle on one atom. PBE0, whose gap is wider, relaxed HSE06's lowest states again. Charged cells have Kumagai and Oba's correction (Phys. Rev. B 89, 195205), by our own code, with the static permittivity. Band edges are the perfect crystal's in the same functional, a hybrid's from a coarse mesh plus r²SCAN's change to a fine one, and they aren't shifted to the measured gap. As a check of the size, r²SCAN's lowest structures were relaxed again in the large cell. There is no spin–orbit coupling, dispersion term or vibrational energy. Each run's spin is collinear and fixed. Open shells with no net spin were tried only on dangling bonds in a covalent crystal, or where some moments had turned over by themselves. Holes on separate anions were mostly tried only with parallel spins, so their net spin is undecided.", "known_error": "Against 60 measured levels of pairs, most of them in Si and none a deep one in an oxide, this method's HSE06 missed by 0.09 eV on average and by at most 0.42, so close levels or spins may be in the wrong order, and 14 of the 60 came out metastable or at or beyond a band's edge. Against 18 measured binding energies HSE06 missed by 0.21 eV on average and by at most 0.74, nearly always binding too strongly. Other functionals' values weren't checked against measurements. Levels in wide-gap oxides and nitrides are probably less sure, since they move with the share of exact exchange. The large cell moved about 95% of r²SCAN's levels and bindings by 0.09 eV or less, though it tends to move a layered host's further. Searching 61 defects again, with three times the random moves, found a lower state in HSE06 for 5 of them, by 0.2 to 0.5 eV, and at 7 of 183 stable charges.", "definitions": "The two parts are nearest neighbours of their kinds of site, and an interstitial lies beside its partner or on an atom beside it. A binding energy is the separate parts' energy less the pair's, so it's positive where they attract. At a fixed charge the parts share it in the cheapest way that their counted states allow, which may leave a hole (h⁺) or an electron (e⁻) to the crystal. At a given Fermi level each has its own stable charge, and electrons come and go at that level. A neutral defect is the lowest of its neutral state and its charged ones with their carriers given to the crystal, at the band's edge or self-trapped. Each charge has the lowest sites, shape and spin that were found for it, so a level may join states on unlike sites. Levels are thermodynamic. Stable charges, structures and unlabelled values are HSE06's. A level at or just beyond an edge is of a localised state, and may lie inside the real gap, above all where HSE06's is too narrow. Another functional's values are for the same charges, from its own valence band, and may lie outside its own gap. They're left out where no such state was obtained in it, or its lowest isn't counted. A state isn't counted if a carrier has over 30% of its weight spread on the far half of the atoms, so shallow, hydrogen-like levels are missing, and such a donor or acceptor shows as charged across the gap. Nor is one in which the host breaks down at an extreme charge, by joining its anions with more holes than the parts bring or by further atoms leaving their sites, though most that have a milder charge's shape do count, as do most pairs with v_O at +2. Such states weren't searched in full. A state's energy is its cell's less the perfect cell's, with its electrons exchanged at the valence band's top and no reservoir for its atoms. Its nearest atoms are in Å from its middle. An atom's moment is the spin in its share of the cell, which can be a neighbour's dangling bond's. A small v is a vacancy.", "notes_with_values_in_HSE06_unless_they_name_another_method": ["Some of these results are doubtful; see the notes after them."], "band_gap_eV": {"HSE06": 2.84, "PBE0": 3.55, "r2SCAN": 1.77}, "binding_energies": {"at_fixed_charge": [{"reaction": "Ta_Sn(+1) + v_Sn(0) + h⁺ → Ta_Sn–v_Sn(+2)", "doubt": "Undecided, since in HSE06 it would move by -1.6 eV with the rearranged states that aren't counted.", "binding_eV": {"HSE06": 2.79}}, {"reaction": "Ta_Sn(+1) + v_Sn(0) → Ta_Sn–v_Sn(+1)", "binding_eV": {"HSE06": 1.49, "PBE0": 1.5, "r2SCAN": 1.31, "r2SCAN_in_the_large_cell": 1.4}}, {"reaction": "Ta_Sn(+1) + v_Sn(-1) → Ta_Sn–v_Sn(0)", "binding_eV": {"HSE06": 2.06, "PBE0": 2.06, "r2SCAN": 2.01, "r2SCAN_in_the_large_cell": 2.04}}, {"reaction": "Ta_Sn(+1) + v_Sn(-3) → Ta_Sn–v_Sn(-2)", "binding_eV": {"HSE06": 2.75, "PBE0": 2.75, "r2SCAN": 2.66, "r2SCAN_in_the_large_cell": 2.66}}, {"reaction": "Ta_Sn(+1) + v_Sn(-4) → Ta_Sn–v_Sn(-3)", "binding_eV": {"HSE06": 3.01, "PBE0": 3.01, "r2SCAN": 2.98, "r2SCAN_in_the_large_cell": 3.05}}], "by_fermi_level_in_HSE06": [{"fermi_level": "the valence band's top", "reaction": "Ta_Sn(+1) + v_Sn(0) → Ta_Sn–v_Sn(+2) + e⁻", "doubt": "Undecided, since in HSE06 it would move by -2.6 eV with the rearranged states that aren't counted.", "binding_eV": {"HSE06": 2.79}}, {"fermi_level": "mid-gap", "reaction": "Ta_Sn(+1) + v_Sn(0) + e⁻ → Ta_Sn–v_Sn(0)", "binding_eV": {"HSE06": 1.56}}, {"fermi_level": "the conduction band's bottom", "reaction": "Ta_Sn(+1) + v_Sn(-4) → Ta_Sn–v_Sn(-3)", "binding_eV": {"HSE06": 3.01}}], "between_neutral_defects_in_HSE06": {"binding_eV": {"HSE06": 2.98}, "with_their_carriers_in_the_crystal": ["Ta_Sn(+1)"]}, "further_apart_in_r2SCAN": {"charge": -3, "about": "Some pairings beyond nearest neighbours, on the nearest pair's kinds of site, each relaxed once at its spin, with no search. A negative energy means that it's bound more strongly.", "pairings": [{"sites_apart_Å": 4.76, "energy_above_the_nearest_pair_eV": {"r2SCAN": 1.88}}, {"sites_apart_Å": 4.76, "energy_above_the_nearest_pair_eV": {"r2SCAN": 1.91}}]}}, "stable_charges_in_HSE06": [2, 1, 0, -2, -3], "charge_transition_levels": [{"transition": "(+2/+1)", "above_valence_band_eV": {"HSE06": 1.3, "r2SCAN": 0.14}, "below_conduction_band_in_HSE06_eV": 1.54}, {"transition": "(+1/0)", "above_valence_band_eV": {"HSE06": 1.36, "PBE0": 1.74, "r2SCAN": 0.4, "r2SCAN_in_the_large_cell": 0.41}, "below_conduction_band_in_HSE06_eV": 1.48}, {"transition": "(0/-2)", "above_valence_band_eV": {"HSE06": 1.92, "PBE0": 2.3, "r2SCAN": 0.92, "r2SCAN_in_the_large_cell": 0.93}, "below_conduction_band_in_HSE06_eV": 0.92}, {"transition": "(-2/-3)", "above_valence_band_eV": {"HSE06": 2.2, "PBE0": 2.59, "r2SCAN": 1.36, "r2SCAN_in_the_large_cell": 1.27}, "below_conduction_band_in_HSE06_eV": 0.64}], "levels_of_metastable_charges_between": [{"transition": "(0/-1)", "above_valence_band_eV": {"HSE06": 2.16, "r2SCAN": 0.99}, "below_conduction_band_in_HSE06_eV": 0.68}, {"transition": "(-1/-2)", "above_valence_band_eV": {"HSE06": 1.68, "r2SCAN": 0.85}, "below_conduction_band_in_HSE06_eV": 1.16}], "parts_alone": {"Ta_Sn": {"stable_charges_in_HSE06": [1], "charge_transition_levels": []}, "v_Sn": {"stable_charges_in_HSE06": [0, -1, -3, -4], "charge_transition_levels": [{"transition": "(0/-1)", "above_valence_band_eV": {"HSE06": 1.92, "PBE0": 2.31, "r2SCAN": 1.1, "r2SCAN_in_the_large_cell": 1.05}, "below_conduction_band_in_HSE06_eV": 0.92}, {"transition": "(-1/-3)", "above_valence_band_eV": {"HSE06": 2.26, "PBE0": 2.65, "r2SCAN": 1.24, "r2SCAN_in_the_large_cell": 1.24}, "below_conduction_band_in_HSE06_eV": 0.58}, {"transition": "(-3/-4)", "above_valence_band_eV": {"HSE06": 2.45, "PBE0": 2.85, "r2SCAN": 1.67, "r2SCAN_in_the_large_cell": 1.66}, "below_conduction_band_in_HSE06_eV": 0.39}], "levels_of_metastable_charges_between": [{"transition": "(-1/-2)", "above_valence_band_eV": {"HSE06": 2.32, "PBE0": 2.7, "r2SCAN": 1.22, "r2SCAN_in_the_large_cell": 1.21}, "below_conduction_band_in_HSE06_eV": 0.52}, {"transition": "(-2/-3)", "above_valence_band_eV": {"HSE06": 2.21, "PBE0": 2.6, "r2SCAN": 1.27, "r2SCAN_in_the_large_cell": 1.27}, "below_conduction_band_in_HSE06_eV": 0.63}]}}, "states": [{"method": "HSE06", "charge": 2, "stable_for_fermi_levels_eV": [0.0, 1.3], "net_spin_μB": 1, "structure": "One O lies 0.96 Å from a 6-fold site of Sn, with 2 O at 1.28 to 1.37 Å. One Ta lies on a 6-fold site of Sn, with 6 O at 1.83 to 2.14 Å. A 3-fold site of O is empty, 2.72 Å from the O and 3.70 Å from the Ta. Those two atoms are 3.57 Å apart. Its largest moments, in μB, are 0.45 on O and 0.42 on O.", "energy_eV": {"HSE06": 2126.62}, "of_which_Kumagai_Oba_correction_eV": 0.002, "nearest_atoms": ["O -0.42 -1.07 1.28", "Ta -0.52 -0.19 -2.18", "O -1.61 -1.53 1.16", "O 0.16 -1.32 2.50", "O 0.51 -1.18 -1.04", "O -1.48 0.77 -0.94", "O 0.94 1.28 -2.32", "O -1.97 -1.67 -2.30", "O -1.43 0.70 -3.86", "O 0.39 -1.10 -3.88", "Sn 1.96 2.29 -0.85", "Sn 1.95 2.31 2.66", "O 2.66 3.00 0.90", "O -1.42 0.83 2.62", "O 0.95 -3.49 0.88", "O 0.38 3.54 -0.69", "O 3.23 0.75 2.48", "O 3.23 0.73 -0.70", "O 0.38 3.56 2.49"]}, {"method": "HSE06", "charge": 1, "stable_for_fermi_levels_eV": [1.3, 1.36], "net_spin_μB": 0, "structure": "One O lies 0.97 Å from a 6-fold site of Sn, with 2 O at 1.39 to 1.45 Å. One Ta lies on a 6-fold site of Sn, with 6 O at 1.82 to 2.14 Å. A 3-fold site of O is empty, 2.78 Å from the O and 3.71 Å from the Ta. Those two atoms are 3.55 Å apart.", "energy_eV": {"HSE06": 2127.92}, "of_which_Kumagai_Oba_correction_eV": -0.123, "nearest_atoms": ["O -0.46 -1.10 1.25", "Ta -0.50 -0.16 -2.17", "O 0.10 -1.39 2.50", "O -1.78 -1.68 1.10", "O 0.55 -1.15 -1.05", "O -1.45 0.81 -0.94", "O -1.92 -1.64 -2.28", "O 0.96 1.30 -2.30", "O -1.40 0.72 -3.86", "O 0.41 -1.08 -3.88", "Sn 1.96 2.31 2.67", "Sn 1.97 2.30 -0.83", "O 2.67 3.01 0.92", "O -1.38 0.90 2.65", "O 3.25 0.76 2.50", "O 0.40 3.56 -0.67", "O 3.25 0.73 -0.68", "O 0.99 -3.53 0.88", "O 0.41 3.60 2.52"], "next_state_found": {"method": "HSE06", "higher_by_eV": {"HSE06": 0.03}, "net_spin_μB": 0, "structure": "One O lies between the sites, with 2 O at 1.43 Å. One Ta lies on a 6-fold site of Sn, with 6 O at 1.83 to 2.15 Å. A 6-fold site of Sn is empty, 1.10 Å from the O and 3.01 Å from the Ta. A 3-fold site of O is empty, 1.66 Å from the O and 3.66 Å from the Ta. The two empty sites are 2.06 Å apart. Those two atoms are 3.95 Å apart."}}, {"method": "HSE06", "charge": 0, "stable_for_fermi_levels_eV": [1.36, 1.92], "net_spin_μB": 1, "structure": "One O lies between the sites, with 1 O at 1.29 Å and 1 Sn at 2.41 Å. One Ta lies on a 6-fold site of Sn, with 6 O at 1.83 to 2.15 Å. A 6-fold site of Sn is empty, 1.71 Å from the O and 3.04 Å from the Ta. A 3-fold site of O is empty, 1.31 Å from the O and 3.69 Å from the Ta. The two empty sites are 2.06 Å apart. Those two atoms are 4.09 Å apart. Its largest moments, in μB, are 0.59 on O and 0.36 on O.", "energy_eV": {"HSE06": 2129.278}, "of_which_Kumagai_Oba_correction_eV": 0, "nearest_atoms": ["O 0.76 -0.08 1.31", "Ta -0.75 -0.47 -2.46", "O 0.44 -1.04 2.12", "O -1.68 0.55 -1.28", "O 0.29 -1.42 -1.29", "O -2.16 -1.91 -2.63", "O 0.74 1.00 -2.62", "O -2.22 -1.98 0.57", "O -1.63 0.45 -4.17", "O 0.18 -1.36 -4.19", "Sn 1.65 1.92 2.31", "O -1.69 0.55 2.31", "Sn 1.74 2.01 -1.17", "O 2.42 2.70 0.59", "O 3.11 0.50 2.19", "O 2.63 -1.95 0.56", "O 0.73 1.02 3.87", "O 0.19 3.31 -1.02", "O 3.03 0.46 -1.01", "O 0.17 3.31 2.18"], "next_state_found": {"method": "HSE06", "higher_by_eV": {"HSE06": 0.74}, "net_spin_μB": 3, "structure": "One Ta lies on a 6-fold site of Sn, with 6 O at 1.83 to 2.14 Å. A 6-fold site of Sn is empty, 3.04 Å from the Ta. Its largest moments, in μB, are 0.95 on O, 0.94 on O and 0.92 on O."}}, {"method": "HSE06", "charge": -1, "stable_for_fermi_levels_eV": null, "net_spin_μB": 2, "structure": "One Ta lies on a 6-fold site of Sn, with 6 O at 1.83 to 2.15 Å. A 6-fold site of Sn is empty, 3.02 Å from the Ta. Its largest moments, in μB, are 0.93 on O and 0.92 on O.", "energy_eV": {"HSE06": 2131.436}, "of_which_Kumagai_Oba_correction_eV": 0.422}, {"method": "HSE06", "charge": -2, "stable_for_fermi_levels_eV": [1.92, 2.2], "net_spin_μB": 1, "structure": "One Ta lies on a 6-fold site of Sn, with 6 O at 1.82 to 2.15 Å. A 6-fold site of Sn is empty, 3.03 Å from the Ta. Its largest moments, in μB, are 0.91 on O.", "energy_eV": {"HSE06": 2133.114}, "of_which_Kumagai_Oba_correction_eV": 1.167, "nearest_atoms": ["Ta 0.00 0.00 -1.52", "O 1.00 -0.99 -0.36", "O -0.99 1.00 -0.35", "O -1.44 -1.43 -1.69", "O 1.44 1.44 -1.68", "O 1.47 1.54 1.52", "O -1.51 -1.51 1.50", "O 0.91 -0.90 -3.24", "O -0.91 0.91 -3.24", "O 0.99 -0.97 3.24", "O -1.15 0.85 3.31"], "next_state_found": {"method": "HSE06", "higher_by_eV": {"HSE06": 0.26}, "net_spin_μB": 1, "structure": "One Ta lies on a 6-fold site of Sn, with 6 O at 1.83 to 2.14 Å. A 6-fold site of Sn is empty, 3.06 Å from the Ta. Its largest moments, in μB, are 0.93 on O."}}, {"method": "HSE06", "charge": -3, "stable_for_fermi_levels_eV": [2.2, 2.84], "net_spin_μB": 0, "structure": "One Ta lies on a 6-fold site of Sn, with 6 O at 1.83 to 2.14 Å. A 6-fold site of Sn is empty, 3.06 Å from the Ta.", "energy_eV": {"HSE06": 2135.31}, "of_which_Kumagai_Oba_correction_eV": 2.234, "nearest_atoms": ["Ta 0.00 0.00 -1.53", "O -0.99 1.00 -0.36", "O 0.99 -1.00 -0.36", "O -1.45 -1.43 -1.69", "O 1.45 1.43 -1.69", "O 1.52 1.51 1.50", "O -1.51 -1.51 1.50", "O -0.90 0.91 -3.25", "O 0.90 -0.91 -3.25", "O -0.98 1.00 3.27", "O 0.99 -0.99 3.27"]}], "search": {"charges_tried": [-5, -4, -3, -2, -1, 0, 1, 2, 3], "r2SCAN_relaxations_in_the_small_cell": 500, "r2SCAN_relaxations_in_the_main_cell": 41, "HSE06_relaxations": 27}, "host_crystal": {"lattice": "relaxed in r²SCAN", "primitive_cell_Å": ["0.0000 0.0000 3.2003", "4.7600 0.0000 0.0000", "0.0000 4.7600 0.0000"], "atoms_Å": ["Sn 0.0000 0.0000 0.0000", "Sn 2.3800 2.3800 1.6002", "O 1.4560 1.4560 0.0000", "O 3.3040 3.3040 0.0000", "O 0.9240 3.8361 1.6002", "O 3.8361 0.9240 1.6002"], "static_permittivity_in_r2SCAN_xx_yy_zz": [11.9, 11.9, 9.6], "supercells": {"small": {"atoms": 72, "nearest_image_Å": 9.6}, "main": {"atoms": 120, "nearest_image_Å": 12.4, "matrix": [[-2, 2, -1], [2, -1, -2], [-2, -2, 1]], "k_point": [0.188, -0.23, 0.25]}, "large": {"atoms": 288, "nearest_image_Å": 16.5}}}, "notes_on_the_results": {"notes_with_values_in_HSE06_unless_they_name_another_method": ["Ta_Sn–v_Sn(+2) is metastable: in r²SCAN the same atoms are 0.29 eV lower as another defect, which isn't counted and wasn't itself searched. There: One O lies 0.81 Å from a 6-fold site of Sn, with 2 O at 1.35 to 1.41 Å. One Ta lies on a 6-fold site of Sn, with 6 O at 1.84 to 2.14 Å. A 3-fold site of O is empty, 2.67 Å from the O and 3.68 Å from the Ta. Those two atoms are 3.55 Å apart. Its largest moments, in μB, are 0.40 on O, 0.24 on O and 0.20 on O.", "Ta_Sn–v_Sn(+2) has more of the host's atoms off their sites than at -3, so its further carriers may be held by the rearranged host as much as by the defect.", "Ta_Sn–v_Sn(+2) wasn't searched in full, and its shape wasn't carried to further charges.", "Ta_Sn–v_Sn(+1) is metastable: in r²SCAN the same atoms are 0.19 eV lower as another defect, which isn't counted and wasn't itself searched. There: One Ta lies on a 6-fold site of Sn, with 6 O at 1.83 to 2.15 Å. One O lies 0.80 Å from a 6-fold site of Sn, with 2 O at 1.43 to 1.47 Å. A 3-fold site of O is empty, 4.79 Å from the Ta and 1.85 Å from the O. Those two atoms are 3.61 Å apart.", "Ta_Sn–v_Sn(+1) has more of the host's atoms off their sites than at -3, so its further carriers may be held by the rearranged host as much as by the defect.", "Ta_Sn–v_Sn(0) has more of the host's atoms off their sites than at -3, so its further carriers may be held by the rearranged host as much as by the defect.", "In r²SCAN, at some Fermi levels, the atoms of Ta_Sn–v_Sn are lower as another defect of charge +2, which isn't counted. There: One O lies 0.81 Å from a 6-fold site of Sn, with 2 O at 1.35 to 1.41 Å. One Ta lies on a 6-fold site of Sn, with 6 O at 1.84 to 2.14 Å. A 3-fold site of O is empty, 2.67 Å from the O and 3.68 Å from the Ta. Those two atoms are 3.55 Å apart. Its largest moments, in μB, are 0.40 on O, 0.24 on O and 0.20 on O.", "v_Sn(0) is metastable: in r²SCAN the same atoms are 0.17 eV lower as another defect, which isn't counted and wasn't itself searched. There: One O lies 0.90 Å from a 6-fold site of Sn, with 2 O at 1.40 to 1.51 Å. A 3-fold site of O is empty, 2.01 Å from the O.", "v_Sn(0) has another spin within 0.1 eV, so its spin is undecided.", "v_Sn(0) has more of the host's atoms off their sites than at -4, so its further carriers may be held by the rearranged host as much as by the defect.", "v_Sn(-1) has more of the host's atoms off their sites than at -4, so its further carriers may be held by the rearranged host as much as by the defect.", "v_Sn(-4) has a charge correction of 3.7 eV, so its energy is less sure.", "In r²SCAN, at some Fermi levels, the atoms of v_Sn are lower as another defect of charge +1, which isn't counted. There: One O lies 0.80 Å from a 6-fold site of Sn, with 2 O at 1.38 to 1.40 Å. A 3-fold site of O is empty, 2.23 Å from the O. Its largest moments, in μB, are 0.35 on O, 0.34 on O and 0.16 on O.", "v_Sn(+1) has a state in which atoms of the host have joined or left their sites to take the further holes, which isn't counted. It would lie under the less positive charges for a Fermi level below 1.63 eV.", "v_Sn(+2) has a state in which atoms of the host have joined or left their sites to take the further holes, which isn't counted. It would lie under the less positive charges for a Fermi level below 1.31 eV."]}, "run_times": ["search of many r²SCAN relaxations, four at a time, in the small cell, 15 runs (71 to 72 atoms): 433 to 2,942 s each on 16 vCPUs (AMD EPYC).", "r²SCAN relaxation, in the main cell, 44 runs: 39 to 1,924 s each on 8 vCPUs (AMD EPYC).", "HSE06 band edges, in the primitive cell (6 atoms): 9 s on 32 vCPUs (AMD EPYC).", "r²SCAN band edges, in the primitive cell, 2 runs (6 atoms): 8 s each on 32 vCPUs (AMD EPYC).", "HSE06 relaxation, in the main cell, 28 runs: 6 to 22 s each on one H100.", "HSE06 relaxation, in the main cell, which ended unfinished, 2 runs: 31 to 34 s each on one H100.", "r²SCAN relaxation, in the large cell, 5 runs: 4 to 12 s each on one H100.", "PBE0 relaxation, in the main cell, 5 runs: 5 to 8 s each on one H100.", "PBE0 band edges, in the primitive cell (6 atoms): 8 s on 32 vCPUs (AMD EPYC)."]}